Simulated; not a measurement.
{"formula": "CaNi2Cu", "space_group": "R3m", "property": "relaxed structure and formation energy", "method": {"name": "r²SCAN", "program": "dft", "known_error": "On magnetic metals in our tests, it missed measured formation enthalpies by 0.08 eV per atom and volumes by 2% on average. Its competing phases and elements may have used any of our builds. Put on one zero, their energies agreed within 0.13 meV per atom in nine of ten, but about one magnetic run in fifty ended in another state."}, "notes": ["A learned potential took the relaxation's first steps, and DFT finished it. No distortion of lower symmetry was looked for, except any that an order of spins or orbitals brings, so the crystal may be unstable against one.", "The hull is built from a list of measured and predicted phases of these elements, in the same method. Most of those were relaxed by a learned potential and then loosely by DFT, which in a few left the potential's cell as it was.", "In our tests the cohesive energies of 22 transition metals missed by 0.4 eV per atom on average, and a compound carries its elements' errors in proportion.", "The states at the Fermi level are averaged over about 0.1 eV.", "A label such as Ni1 counts that element's sites, in the structure's order.", "The formation energy is relative to fcc Ca, ferromagnetic fcc Ni and fcc Cu."], "caution": "Some of these results are doubtful; see the notes after them.", "structure": {"cell": {"a": 4.025, "c": 14.458}, "sites": [["Ca", "3a", 0, 0, 0], ["Ni", "3a", 0, 0, 0.1898], ["Ni", "3a", 0, 0, 0.5103], ["Cu", "3a", 0, 0, 0.8082]], "relaxed_in": "r²SCAN", "before_relaxation": {"source": "a calculated one from the Alexandria database", "space_group": "R3m", "cell": {"a": 4.075, "c": 14.426}, "sites": [["Ca", "3a", 0, 0, 0], ["Ni", "3a", 0, 0, 0.1918], ["Ni", "3a", 0, 0, 0.5105], ["Cu", "3a", 0, 0, 0.806]]}}, "values": {"formation_energy_eV_per_atom": -0.059, "energy_above_hull_meV_per_atom": 60, "cohesive_energy_eV_per_atom": 3.88, "band_gap_eV": 0.0, "states_at_fermi_level_per_eV_per_atom": 0.51, "unenhanced_sommerfeld_coefficient_mJ_per_K2_per_mol_of_atoms": 1.2, "density_g_per_cm3": 5.43, "volume_Å3_per_atom": 16.91, "magnetic_order": "ferromagnetic", "kind_of_order_is_decided_in_this_method": false, "net_moment_μB_per_formula_unit": 0.58, "dimensions_of_bonding": 3, "is_polar": true, "nearest_neighbours_Å": {"Ni–Ni": 2.33, "Ni–Cu": 2.38, "Ca–Ni": 2.74}, "neighbours": {"Ca": "10 Ni (1 at 2.74 and 9 at 3.12 to 3.46 Å) and 4 Cu (1 at 2.77 and 3 at 3.10 Å)", "Ni1": "3 Ni at 2.33 Å, 3 Cu at 2.43 Å and 4 Ca (1 at 2.74 and 3 at 3.12 Å)", "Ni2": "3 Ni at 2.33 Å, 3 Cu at 2.38 Å and 6 Ca (3 at 3.24 and 3 at 3.46 Å) [distorted icosahedron]", "Cu": "6 Ni (3 at 2.38 and 3 at 2.43 Å) and 4 Ca (1 at 2.77 and 3 at 3.10 Å)"}, "lowest_mixture_of_other_formulas": [{"formula": "Ca3Ni7Cu2", "space_group": "R-3m", "share_of_atoms": 0.667, "formation_energy_eV_per_atom": -0.12, "structure_is_from": "OQMD"}, {"formula": "CaCu5", "space_group": "P6/mmm", "share_of_atoms": 0.167, "formation_energy_eV_per_atom": -0.115, "structure_is_from": "the Materials Project"}, {"formula": "CaNi2", "space_group": "Fd-3m", "share_of_atoms": 0.167, "formation_energy_eV_per_atom": -0.121, "structure_is_from": "the Materials Project"}], "energy_above_that_mixture_meV_per_atom": 60}, "notes_on_the_results": {"notes": ["Another structure of this formula, one from OQMD in space group R-3m, lies 58 meV per atom below the crystal. That structure has a formation energy of −0.117 eV per atom and 14.5 Å³ per atom, and is listed with 12 atoms in its primitive cell. On its own mesh of k-points, that structure's gap is zero in r²SCAN.", "The magnetic order is undecided, since the lowest states are too close to rank with confidence. DFT often gives a metal weak moments that the real one lacks, so this one's may not be real."]}, "run_times": {"relaxation_and_ground_state": ["The learned potential PET-OMat, first guess at the structure, which DFT may not use (4 atoms): 9 s on 4 vCPUs (AMD EPYC).", "r²SCAN single point, 8 runs: from 7 s (4 atoms, 675 k-points, light settings) to 45 s (8 atoms, 392 k-points, spin-polarised, light settings) on 4 vCPUs (Intel Xeon), summing to 2.5 min.", "r²SCAN single point, 2 runs (8 atoms, spin-polarised): 32 s (350 k-points, light settings) and 35 s (2,000 k-points) on 16 vCPUs (Intel Xeon).", "r²SCAN relaxation (4 atoms, 675 k-points, spin-polarised, 6 steps): 41 s on 4 vCPUs (Intel Xeon).", "r²SCAN relaxation (4 atoms, 4,000 k-points, spin-polarised, 4 steps): 44 s on 16 vCPUs (Intel Xeon).", "r²SCAN single point (4 atoms, 675 k-points, spin-polarised, light settings): 34 s on 4 vCPUs (Intel Xeon).", "r²SCAN single point, 4 runs (spin-polarised, light settings): from 79 s (8 atoms, 350 k-points) to 4.6 min (8 atoms, 392 k-points) on 16 vCPUs, summing to 12 min.", "r²SCAN single point with band energies (4 atoms, 4,000 k-points, bands at 366 k-points, spin-polarised): 38 s on 16 vCPUs (Intel Xeon).", "Together these used 4.0 vCPU-hours."]}}